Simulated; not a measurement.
{"material": "Mg₂La on AlGaAs₂(001)", "family": "metallic compounds on III–V and II–VI semiconductors", "design": {"semiconductor": "AlGaAs2", "face": "(001)", "contact": "Mg2La"}, "name": "Mg₂La on AlGaAs₂(001)", "semiconductor": "AlGaAs2", "semiconductor_face": "(001)", "contact": "Mg2La", "contact_structure": "relaxed from COD 2206344", "contact_space_group": "Fd-3m", "spin": "none, so any magnetic order is left out", "terminating_element": null, "segregated_element": null, "method": "Periodic cells of alternating semiconductor and contact, each with two interfaces and its own orientation of the contact, which takes the strain. The learned potential PET-MAD chose each cell's endings and arrangement. Our DFT code then relaxed all but the semiconductor's middle in r²SCAN (with that build's own PAW datasets, at 480 eV). That build's own runs of the bulk crystals set its energies and levels against tables of the crystals' lattices, energies of formation and HSE06 band edges. Those tables and the comparison with measurements were made beforehand, with older builds of our DFT code. A barrier joins r²SCAN's Fermi level to the bulk's HSE06 band edges through the electrostatic potential in that middle, with spin–orbit coupling in the valence edge. It and the interface energy are means of the cell's two interfaces. The interface energy is against the bulk semiconductor and the strained contact, whose strain energy is the learned potential's, at the chemical potentials given, which are in the middle of any range that is left free, and against the pure element for any added atoms. That with no reservoir has each cell at the potentials that favour it least, of those that the two crystals allow with the difference between the two mixed elements held as given. A relaxation has settled once its forces are under 0.12 eV/Å and the next step promises under 0.03 eV, or once they are under 0.35 eV/Å and two steps have gained under 0.03 eV.", "check_against_measurements": {"summary": "This method failed its comparison with measurements on such contacts. Against 47 published barriers of cleanly laid contacts on III–V crystals, nearly all pure metals and two on an antimony-covered face, it was 0.30 eV off (root mean square), and 0.19 eV too low on average. The difference between two contacts on one crystal was 0.22 eV off, which is worse than the 0.17 eV of predicting none, though the difference between two semiconductors under one metal did beat that. These compounds, the ordered alloys and interface energies are unchecked. So these values are this method's, and aren't known to be a real contact's.", "properties": {}}, "notes": ["arsenic's chemical potential is against its layers as r²SCAN relaxed them, which lie much further apart than in grey arsenic", "every interface is clean and at 0 K; the search lets the outer 3 to 4 Å of each crystal mix, which for a reactive metal can take up most or all of the contact, as that may be only 11 Å thick", "the search is short and can miss the lowest arrangement, and the barriers have no image lowering or band bending", "the k-mesh is shifted to leave out the zone's centre, so states at a band's very edge aren't sampled; a negative barrier means that the Fermi level lies in the band, and its size is rough", "VASP supplied the band edges' small steps from the k-mesh to the true extrema, and the spin–orbit shift", "the two mixed elements' chemical potentials differ as the energies of formation of AlAs and GaAs do, or as nearly as the contact allows", "AlGaAs₂ is an ordered crystal, which stands for the alloy with equal parts", "a parent compound's calculated gap is 0.2 to 0.4 eV too narrow, so this crystal's is probably narrower than the real alloy's"], "caution": "Some of these results are doubtful; see the notes after them.", "electron_barrier_eV": 0.43, "hole_barrier_eV": 1.31, "hse06_band_gap_eV": 1.74, "interface_energy_J_per_m2": null, "interface_energy_with_no_reservoir_J_per_m2": null, "values_are": "means over the cells", "cells_without_a_result": 0, "barrier_standard_error_eV": 0.15, "barrier_standard_error_is": "from the difference between a cell's two interfaces", "chemical_potentials_against_the_elements_eV": {"Al": -0.79, "Ga": -0.45, "As": -0.45, "Mg": -0.12, "La": -0.23}, "cells": [{"contact_face": "(100)", "contact_strains_percent": [2.1, 2.1], "area_angstrom2": 80.6, "formula": "Al20As45Ga21La18Mg28", "electron_barrier_eV": 0.43, "hole_barrier_eV": 1.31, "interface_energy_J_per_m2": null, "rough_electron_barriers_at_the_semiconductors_upper_and_lower_faces_from_the_field_in_its_middle_eV": [0.28, 0.58], "k_mesh": [4, 4, 1], "largest_force_eV_per_angstrom": 0.077, "relaxation_settled": true, "thickest_mixed_layer_angstrom": 3.7, "contact_atoms": 46, "contact_atoms_over_3.6_angstrom_from_the_semiconductors": 22, "structure_from_the_learned_potential": {"lattice_angstrom": [[4.015, 8.029, 0.0], [-8.029, 4.015, 0.0], [-3.548, 0.255, 40.551]], "species": ["Mg", "Mg", "Mg", "Mg", "La", "La", "Mg", "As", "Mg", "Mg", "La", "La", "Mg", "Ga", "As", "As", "As", "As", "Al", "Al", "Al", "Al", "Al", "As", "As", "As", "As", "As", "Ga", "Ga", "Ga", "Ga", "Ga", "As", "As", "As", "As", "As", "Al", "Al", "Al", "Al", "Al", "As", "As", "As", "As", "As", "Ga", "Ga", "Ga", "Ga", "Ga", "As", "As", "As", "As", "As", "Al", "Al", "Al", "Al", "Al", "As", "As", "As", "As", "As", "Ga", "Ga", "Ga", "Ga", "Ga", "As", "As", "As", "As", "As", "Al", "Al", "Al", "Al", "Al", "As", "As", "As", "As", "As", "Ga", "Ga", "Ga", "Ga", "Ga", "La", "La", "La", "As", "La", "As", "As", "Mg", "La", "As", "Mg", "Mg", "As", "La", "Mg", "Mg", "Mg", "Mg", "Mg", "La", "La", "Mg", "Mg", "Mg", "Mg", "La", "La", "Mg", "Mg", "Mg", "Mg", "La", "La", "Mg", "Mg", "Mg", "Mg", "La", "La"], "cartesian_positions_angstrom": [[-0.578, 6.189, -16.071], [-1.482, 9.46, -15.775], [0.368, 3.357, -15.696], [-6.424, 4.427, -15.446], [1.927, 8.561, -14.869], [-4.038, 7.493, -14.451], [-1.994, 4.549, -13.905], [-0.92, 7.508, -13.826], [1.169, 5.548, -13.449], [-3.81, 10.64, -13.01], [-4.25, 2.155, -12.526], [0.199, 2.15, -12.453], [-4.03, 5.586, -11.823], [-2.494, 7.966, -11.746], [2.059, 8.09, -11.617], [-5.719, 8.023, -11.452], [-1.928, 3.986, -11.297], [-6.112, 4.059, -11.223], [2.062, 6.091, -10.069], [-1.923, 6.137, -9.978], [-2.116, 9.917, -9.956], [-2.007, 1.925, -9.92], [-6.027, 6.111, -9.74], [0.07, 6.056, -8.588], [-0.045, 9.997, -8.583], [-4.06, 10.041, -8.513], [-3.939, 6.02, -8.5], [-0.044, 2.031, -8.459], [-4.012, 3.988, -7.117], [0.014, 8.022, -7.108], [-0.014, 4.079, -7.093], [-4.022, 8.04, -7.071], [-4.002, 12.028, -7.063], [-6.004, 4.01, -5.679], [1.995, 4.017, -5.676], [2.007, 8.03, -5.674], [-2.014, 4.019, -5.683], [-1.995, 8.029, -5.685], [-2.007, 10.037, -4.256], [-6.022, 6.022, -4.256], [2.007, 6.022, -4.256], [-2.007, 2.007, -4.256], [-2.007, 6.022, -4.256], [0.0, 10.037, -2.844], [-4.015, 6.022, -2.844], [-4.015, 10.037, -2.844], [0.0, 2.007, -2.844], [0.0, 6.022, -2.844], [-4.015, 4.015, -1.422], [-4.015, 8.029, -1.422], [0.0, 0.0, -1.422], [-0.0, 4.015, -1.422], [-0.0, 8.029, -1.422], [-6.022, 4.015, -0.0], [2.007, 4.015, -0.0], [2.007, 8.029, -0.0], [-2.007, 4.015, -0.0], [-2.007, 8.029, -0.0], [-2.007, 10.037, 1.411], [-6.022, 6.022, 1.411], [2.007, 6.022, 1.411], [-2.007, 2.007, 1.411], [-2.007, 6.022, 1.411], [0.0, 10.037, 2.822], [-4.015, 6.022, 2.822], [-4.015, 10.037, 2.822], [0.0, 2.007, 2.822], [0.0, 6.022, 2.822], [-4.015, 4.015, 4.245], [-4.015, 8.029, 4.245], [0.0, 0.0, 4.245], [-0.0, 4.015, 4.245], [-0.0, 8.029, 4.245], [-6.028, 3.971, 5.696], [2.022, 4.033, 5.668], [2.007, 8.049, 5.707], [-2.015, 3.987, 5.686], [-2.006, 8.034, 5.673], [-2.031, 6.018, 7.021], [-6.042, 6.018, 7.017], [2.045, 6.035, 7.086], [-2.048, 2.013, 7.142], [-2.038, 9.991, 7.131], [-0.015, 5.856, 8.45], [-4.038, 6.052, 8.45], [0.034, 2.115, 8.554], [-0.048, 9.975, 8.622], [-4.019, 10.138, 8.642], [0.923, 7.665, 9.776], [-4.868, 8.02, 9.715], [-7.143, 4.305, 9.904], [-4.522, 4.189, 10.046], [0.665, 3.997, 10.134], [-1.847, 5.827, 10.878], [-2.07, 2.072, 10.972], [-2.045, 9.818, 11.063], [-3.838, 7.673, 11.95], [2.328, 6.01, 12.283], [-0.065, 7.885, 12.298], [0.209, 0.429, 12.399], [0.136, 3.151, 12.937], [-4.907, 5.325, 13.342], [-2.265, 3.919, 13.544], [-0.192, 9.822, 14.158], [-3.103, 8.569, 14.298], [1.77, 4.041, 14.632], [-0.627, 6.155, 14.916], [-7.201, 3.551, 15.097], [-3.032, 3.644, 16.189], [1.84, 8.613, 16.211], [-5.108, 9.643, 16.373], [-4.015, 6.758, 16.41], [0.501, 2.958, 17.087], [-1.577, 9.227, 17.238], [0.905, 6.63, 18.372], [-5.093, 4.639, 18.275], [-2.012, 5.569, 18.338], [3.896, 7.662, 18.365], [-4.61, 8.147, 19.522], [-2.567, 2.146, 19.411], [-0.062, 4.602, 20.502], [-2.059, 10.644, 20.455], [-1.048, 7.613, 20.509], [0.933, 1.623, 20.483], [2.483, 7.139, 21.65], [-3.581, 5.082, 21.508], [-1.076, 2.627, 22.744], [-3.083, 8.607, 22.58], [-0.014, 9.627, 22.636], [1.861, 3.661, 22.678], [-6.691, 4.024, 23.624], [-0.51, 6.174, 23.951]]}, "structure_relaxed_in_r2scan": {"lattice_angstrom": [[4.015, 8.029, 0.0], [-8.029, 4.015, 0.0], [-3.588, 0.295, 40.621]], "species": ["Mg", "Mg", "Mg", "Mg", "La", "La", "Mg", "As", "Mg", "Mg", "La", "La", "Mg", "Ga", "As", "As", "As", "As", "Al", "Al", "Al", "Al", "Al", "As", "As", "As", "As", "As", "Ga", "Ga", "Ga", "Ga", "Ga", "As", "As", "As", "As", "As", "Al", "Al", "Al", "Al", "Al", "As", "As", "As", "As", "As", "Ga", "Ga", "Ga", "Ga", "Ga", "As", "As", "As", "As", "As", "Al", "Al", "Al", "Al", "Al", "As", "As", "As", "As", "As", "Ga", "Ga", "Ga", "Ga", "Ga", "As", "As", "As", "As", "As", "Al", "Al", "Al", "Al", "Al", "As", "As", "As", "As", "As", "Ga", "Ga", "Ga", "Ga", "Ga", "La", "La", "La", "As", "La", "As", "As", "Mg", "La", "As", "Mg", "Mg", "As", "La", "Mg", "Mg", "Mg", "Mg", "Mg", "La", "La", "Mg", "Mg", "Mg", "Mg", "La", "La", "Mg", "Mg", "Mg", "Mg", "La", "La", "Mg", "Mg", "Mg", "Mg", "La", "La"], "cartesian_positions_angstrom": [[-0.583, 6.202, -16.045], [-1.447, 9.436, -15.796], [0.386, 3.357, -15.737], [-6.474, 4.384, -15.485], [1.916, 8.551, -14.88], [-4.035, 7.491, -14.481], [-1.958, 4.565, -13.88], [-0.913, 7.567, -13.821], [1.119, 5.5, -13.485], [-3.855, 10.636, -12.946], [-4.214, 2.213, -12.545], [0.162, 2.147, -12.493], [-4.034, 5.594, -11.882], [-2.488, 7.999, -11.737], [2.03, 8.072, -11.578], [-5.8, 8.009, -11.433], [-1.941, 3.975, -11.262], [-6.114, 4.084, -11.19], [2.043, 6.067, -10.062], [-1.921, 6.144, -9.995], [-2.099, 9.927, -9.961], [-2.002, 1.914, -9.886], [-6.035, 6.124, -9.737], [0.062, 6.046, -8.566], [-0.041, 10.003, -8.55], [-4.058, 10.034, -8.514], [-3.939, 6.031, -8.494], [-0.038, 2.018, -8.426], [-4.009, 3.995, -7.121], [0.012, 8.021, -7.108], [-0.013, 4.069, -7.089], [-4.021, 8.039, -7.081], [-4.0, 12.019, -7.064], [-6.003, 4.009, -5.664], [1.998, 4.016, -5.663], [2.005, 8.029, -5.66], [-2.016, 4.02, -5.667], [-1.999, 8.03, -5.67], [-2.007, 10.037, -4.256], [-6.022, 6.022, -4.256], [2.007, 6.022, -4.256], [-2.007, 2.007, -4.256], [-2.007, 6.022, -4.256], [0.0, 10.037, -2.844], [-4.015, 6.022, -2.844], [-4.015, 10.037, -2.844], [0.0, 2.007, -2.844], [0.0, 6.022, -2.844], [-4.015, 4.015, -1.422], [-4.015, 8.029, -1.422], [0.0, 0.0, -1.422], [0.0, 4.015, -1.422], [0.0, 8.029, -1.422], [-6.022, 4.015, 0.0], [2.007, 4.015, 0.0], [2.007, 8.029, 0.0], [-2.007, 4.015, 0.0], [-2.007, 8.029, 0.0], [-2.007, 10.037, 1.411], [-6.022, 6.022, 1.411], [2.007, 6.022, 1.411], [-2.007, 2.007, 1.411], [-2.007, 6.022, 1.411], [0.0, 10.037, 2.822], [-4.015, 6.022, 2.822], [-4.015, 10.037, 2.822], [0.0, 2.007, 2.822], [0.0, 6.022, 2.822], [-4.015, 4.015, 4.245], [-4.015, 8.029, 4.245], [0.0, 0.0, 4.245], [0.0, 4.015, 4.245], [0.0, 8.029, 4.245], [-6.022, 3.972, 5.68], [2.019, 4.032, 5.655], [2.001, 8.04, 5.687], [-2.023, 3.976, 5.669], [-2.003, 8.035, 5.652], [-2.041, 6.015, 7.006], [-6.03, 6.017, 7.022], [2.027, 6.031, 7.096], [-2.052, 1.995, 7.139], [-2.023, 9.987, 7.129], [-0.052, 5.841, 8.41], [-4.032, 6.066, 8.434], [0.027, 2.117, 8.505], [-0.031, 9.963, 8.618], [-4.013, 10.145, 8.576], [0.978, 7.592, 9.772], [-4.895, 8.068, 9.658], [-7.144, 4.304, 9.851], [-4.494, 4.199, 10.003], [0.655, 4.016, 10.076], [-1.825, 5.848, 10.947], [-2.081, 2.075, 10.943], [-2.057, 9.827, 11.057], [-3.91, 7.72, 11.899], [2.336, 6.118, 12.487], [-0.058, 7.924, 12.255], [0.266, 0.451, 12.351], [0.191, 3.12, 12.935], [-4.88, 5.284, 13.342], [-2.205, 3.932, 13.444], [-0.178, 9.812, 14.135], [-3.066, 8.573, 14.277], [1.861, 3.931, 14.654], [-0.594, 6.114, 15.001], [-7.246, 3.645, 15.152], [-3.001, 3.673, 16.156], [1.834, 8.591, 16.194], [-5.14, 9.671, 16.326], [-4.013, 6.77, 16.377], [0.505, 2.938, 17.123], [-1.563, 9.266, 17.225], [0.898, 6.637, 18.365], [-5.109, 4.638, 18.239], [-2.021, 5.588, 18.324], [3.91, 7.657, 18.357], [-4.653, 8.146, 19.497], [-2.554, 2.169, 19.446], [-0.073, 4.629, 20.53], [-2.07, 10.652, 20.472], [-1.073, 7.627, 20.52], [0.921, 1.612, 20.51], [2.443, 7.125, 21.661], [-3.582, 5.072, 21.477], [-1.093, 2.638, 22.797], [-3.082, 8.62, 22.6], [-0.036, 9.621, 22.692], [1.841, 3.668, 22.688], [-6.679, 4.056, 23.719], [-0.511, 6.146, 23.999]]}}], "notes_on_the_results": {"why_null": "Values of interface_energy_J_per_m2 and interface_energy_with_no_reservoir_J_per_m2 that aren't known to be sound are left out.", "notes": ["in cell 1 the two interfaces together are rich in the semiconductor's anions, as the search could choose among a face's endings and add atoms; a real contact with fewer to draw on could have another barrier", "in its cell the two crystals have mixed, so the interface isn't abrupt: the barrier there is that of the mixed layer found, and not of the contact's own crystal and face, and the interface energy includes the heat of that reaction, as far as this thin cell and short search let it go", "the search could add or remove atoms at the chemical potentials given, as if from a reservoir", "along (001) this ordered alloy is a stack of pure planes, and the search tried only three of each face's four endings, so which parent compound's layer meets the contact, and a surplus of up to a plane, may come from that limit or from only a slight preference"]}, "run_times": ["structure search with the learned potential PET-MAD (132 atoms): 439 s on 16 vCPUs (Intel Xeon).", "r²SCAN relaxation of a contact's cell in our DFT code (132 atoms): 137 s on 16 vCPUs (AMD EPYC).", "r²SCAN single point of a contact's cell in our DFT code (132 atoms): 100 s on 32 vCPUs (AMD EPYC).", "r²SCAN single point of the bulk semiconductor in our DFT code (4 atoms): 3 s on 16 vCPUs (AMD EPYC).", "r²SCAN single points of the bulk references in our DFT code, 6 runs (1 to 6 atoms): 4 to 17 s each on 8 vCPUs (AMD EPYC, Intel Xeon).", "r²SCAN single points of the bulk references in our DFT code (1 atoms): 5 s on 16 vCPUs (AMD EPYC)."]}